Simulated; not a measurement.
{"formula": "CeCuOTe", "space_group": "P2_1/m", "property": "a calculation that gave no result", "of": {"calculation": "the phonons' Boltzmann equation", "settings": {"functional": "r2SCAN", "temperature": 300, "grain": 100}}, "method": {"name": "the phonons' Boltzmann equation, for the crystal as relaxed in r²SCAN", "program": "dft"}, "notes": ["The remaining notes are on the crystal's structure and ground state.", "r²SCAN leaves the 4f electron of trivalent Ce at the Fermi level, which can make an insulator a metal. A partly filled 4f shell has several states in r²SCAN, and a calculation can end in one that is up to 0.1 eV per atom above the lowest.", "Beside the open 4f shell of trivalent Ce, Eu or Yb, the gap in r²SCAN usually opens at the 4f levels, and was 4 to 8 times too narrow in our tests on five oxides.", "r²SCAN can choose the wrong magnetic order, or give one to a crystal that really has none."], "caution": "The crystal's structure or ground state is in some doubt; see the notes after the results.", "structure": {"cell": {"a": 4.149, "b": 4.136, "c": 9.338, "beta": 91.48}, "sites": [["Ce", "2e", 0.2372, 0.25, 0.3752], ["Cu", "2e", 0.7878, 0.25, 0.0011], ["O", "2e", 0.7503, 0.25, 0.4983], ["Te", "2e", 0.2685, 0.25, 0.8245]], "relaxed_in": "r²SCAN", "starting_structure": "a calculated one from the Materials Project"}, "ground_state": {"method": "r²SCAN", "program": "dft", "energy_above_hull_meV_per_atom": 14, "magnetic_order": "ferromagnetic", "kind_of_order_is_decided_in_this_method": false}, "notes_on_the_results": {"notes": ["The conductivity isn't settled, since the calculation of too many of the displaced supercells failed.", "The remaining notes are on the crystal's structure and ground state.", "The crystal's relaxation began in space group P4/nmm with 8 atoms in the primitive cell, and didn't keep that symmetry.", "The magnetic order is undecided, since an order that lay near or below parallel spins in rougher runs has no final run on this structure."]}, "run_times": {"this_calculation": ["Drawing of randomly displaced supercells: 2 s on 4 vCPUs (AMD EPYC).", "r²SCAN single point, 65 runs (spin-polarised): from 6.0 min (48 atoms, 3×3×3 k-mesh) to 57 min (80 atoms, 54 k-points) on 16 vCPUs (AMD EPYC), summing to 25 h.", "r²SCAN single point, 20 runs (80 atoms, spin-polarised): from 12 min (32 k-points) to 36 min (36 k-points) on 32 vCPUs (AMD EPYC), summing to 7.1 h.", "r²SCAN single point, with its SCF unconverged, 10 runs (64 atoms, 48 k-points, spin-polarised): 3.0 to 9.5 h each on 16 vCPUs (AMD EPYC), summing to 61 h.", "r²SCAN single point, out of memory, 5 runs (64 atoms, 48 k-points, spin-polarised): 1 to 4 s each on 32 vCPUs (AMD EPYC), summing to 11 s.", "Together these used 1597 vCPU-hours."]}}